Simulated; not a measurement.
{"formula": "Ba2Ca2Sb2O", "space_group": "I4/mmm", "property": "Seebeck coefficient against doping and temperature", "of": {"carriers": "electrons"}, "method": {"name": "Boltzmann equation at a constant relaxation time, on r²SCAN's bands with spin–orbit coupling and without rVV10", "program": "The DFT code and BoltzTraP2 26.3.1", "known_error": "In our tests on 18 doped crystals with gaps under 1 eV in r²SCAN, it missed 76 measured coefficients by 24 μV/K in the median, and nine in ten by under 100. Our checks add no k-points between the lines that a note describes, so a value can occasionally be off by several times what they show, above all where many bands cross near an edge, as in a supercell."}, "notes": ["Each mass is that of one parabolic band with as many electrons and the same conductivity or Seebeck coefficient. Those are of the electrons alone, and count the undoped crystal's own among them.", "The values without an axis are for grains of all orientations side by side.", "While one sign of carrier conducts, the coefficient depends on how the relaxation time changes with energy, and not on its length. The second set of values has scattering in proportion to the density of states, which in doped crystals missed measurements by more, nearly always falling short, and sometimes had the wrong sign.", "The highest power factor is sought among the dopings of 10¹⁷ to 10²¹ per cm³ that give the coefficient the carriers' own sign, and leave the Fermi level within 0.5 eV of the gap.", "Doping only moves the Fermi level in the static crystal's bands, which is crude at 10²¹ per cm³. Phonon drag and polarons are left out, and whether the crystal can be so doped or so heated isn't calculated.", "The remaining notes are on the crystal's structure and ground state.", "Without spin–orbit coupling, a narrow gap in r²SCAN+rVV10 of a compound of Sb, Te, Hg or Tl can be too wide as well as too narrow.", "With spin–orbit coupling a gap in r²SCAN+rVV10 is usually too narrow, so it needn't be nearer the real one than the gap without."], "caution": "Some of these results are doubtful; see the notes after them.", "values": {"net_doping_per_cm3": [1e+18, 1e+19, 1e+20, 1e+21], "seebeck_coefficient_microvolt_per_K": {"300 K": [-322, -145, -43, null], "600 K": [-408, -229, -85, null], "900 K": [-196, -277, -123, null]}, "seebeck_coefficient_with_scattering_by_density_of_states_microvolt_per_K": {"300 K": [-269, -97, -9, null], "600 K": [-350, -167, -29, null], "900 K": [-229, -211, -57, null]}, "seebeck_coefficient_by_axis_microvolt_per_K": {"a": {"300 K": [-322, -144, -44, null], "600 K": [-408, -229, -87, null], "900 K": [-190, -278, -126, null]}, "c": {"300 K": [-329, -151, -33, null], "600 K": [-414, -226, -51, null], "900 K": [-314, -259, -72, null]}}, "conductivity_over_relaxation_time_1e18_per_ohm_m_s": {"300 K": [0.14, 1.3, 9.0, null], "600 K": [0.12, 1.1, 8.5, null], "900 K": [0.22, 0.98, 7.8, null]}, "conductivity_over_relaxation_time_by_axis_1e18_per_ohm_m_s": {"a": {"300 K": [0.19, 1.8, 13, null], "600 K": [0.17, 1.6, 12, null], "900 K": [0.32, 1.4, 11, null]}, "c": {"300 K": [0.024, 0.24, 1.8, null], "600 K": [0.022, 0.21, 1.5, null], "900 K": [0.034, 0.17, 1.2, null]}}, "undoped_seebeck_coefficient_microvolt_per_K": {"300 K": -54, "600 K": -40, "900 K": -44}, "undoped_seebeck_coefficient_with_scattering_by_density_of_states_microvolt_per_K": {"300 K": -272, "600 K": -172, "900 K": -137}, "undoped_seebeck_coefficient_by_axis_microvolt_per_K": {"a": {"300 K": -38, "600 K": -27, "900 K": -35}, "c": {"300 K": -392, "600 K": -305, "900 K": -242}}, "undoped_conductivity_over_relaxation_time_1e18_per_ohm_m_s": {"300 K": 5.2e-05, "600 K": 0.021, "900 K": 0.19}, "undoped_conductivity_over_relaxation_time_by_axis_1e18_per_ohm_m_s": {"a": {"300 K": 7.4e-05, "600 K": 0.03, "900 K": 0.28}, "c": {"300 K": 7.2e-06, "600 K": 0.0029, "900 K": 0.025}}, "undoped_carriers_of_each_sign_per_cm3": {"300 K": 200000000000000.0, "600 K": 9.8e+16, "900 K": 1.1e+18}, "fermi_level_above_the_conduction_band_bottom_eV": {"300 K": [-0.03, 0.05, 0.23, null], "600 K": [-0.12, 0.01, 0.22, null], "900 K": [-0.2, -0.06, 0.19, null]}, "conductivity_mass_in_electron_masses": {"300 K": [0.21, 0.22, 0.31, null], "600 K": [0.24, 0.25, 0.33, null], "900 K": [0.28, 0.29, 0.36, null]}, "seebeck_mass_in_electron_masses": {"300 K": [0.26, 0.27, 0.31, null], "600 K": [0.28, 0.29, 0.32, null], "900 K": [0.3, 0.3, 0.33, null]}, "highest_power_factor_over_relaxation_time_1e10_W_per_m_K2_s": {"300 K": 2.7, "600 K": 7.0, "900 K": 12}, "doping_at_that_power_factor_per_cm3": {"300 K": 1e+19, "600 K": 3e+19, "900 K": 7e+19}, "seebeck_coefficient_at_that_power_factor_microvolt_per_K": {"300 K": -135, "600 K": -142, "900 K": -146}, "gap_of_these_bands_eV": 0.52}, "structure": {"cell": {"a": 4.881, "c": 17.634}, "sites": [["Ba", "4e", 0, 0, 0.1651], ["Ca", "4c", 0, 0.5, 0], ["Sb", "4e", 0, 0, 0.3732], ["O", "2a", 0, 0, 0]], "relaxed_in": "r²SCAN+rVV10", "starting_structure": "a calculated one, made by putting other elements into a structure from the Materials Project or the Crystallography Open Database and relaxing it with the learned potential PET-OMat"}, "ground_state": {"method": "r²SCAN+rVV10", "program": "dft", "energy_above_hull_meV_per_atom": 0, "magnetic_order": "none"}, "notes_on_the_results": {"notes": ["The undoped crystal's own electrons and holes change the coefficient by 10 μV/K or more up to 10¹⁸ per cm³ at 600 K and up to 10¹⁸ at 900 K, and the second set's often at heavier doping and lower temperature too. Those values hang on the gap, and on giving electrons and holes the same relaxation time. r²SCAN usually makes a gap too narrow. HSE06 gives these bands a gap of 0.72 eV.", "The bands have a gap of 0.52 eV, against a gap of 0.72 eV without spin–orbit coupling.", "Within 0.3 eV of their bottom, the conduction bands have minima at the zone-boundary point k = (0, 0, 1) (one valley). Here k is in the reciprocal axes of the conventional cell. Valleys with a barrier of under 15 meV between them count as one. Where two bands cross, the interpolation can make the crossing look like a valley.", "The sums count the calculated bands' states within 1.2 eV of the band edges, with BoltzTraP2's limit on the Fermi function's argument (fd._FD_XMAX) set to 60. For the second set, our script finds the mean squared velocity at each energy in bins of 0.005 meV, on up to eight randomly shifted k-meshes.", "BoltzTraP2 interpolated the bands from 162 k-points that symmetry leaves distinct, and misses further points near the edges by about 1 meV. The crystal's lattice planes lie up to 8.8 Å apart, so each k-point near a band edge was put on a line of 12 across the zone, at right angles to those planes. As a check, the sums were repeated with lines of half as many, and with a Fourier series that is smoother from one line to the next, each time with other random shifts. That changes the given tables of Seebeck coefficients and conductivities by 1% or less, with a coefficient's size taken as at least 86 μV/K and at most 500.", "The undoped values hang on the gap, and the coefficient above all on the assumption that electrons and holes have the same relaxation time. At 300 and 600 K they hold only for a perfect crystal, since a real one's defects can outnumber so few carriers.", "A null Seebeck coefficient at one doping is where the Fermi level would lie over 0.5 eV beyond the gap, which wasn't calculated."]}, "run_times": {"this_property": ["r²SCAN single point, 2 runs (7 atoms): 5 s (75 k-points) and 13 s (243 k-points) on 4 vCPUs (AMD EPYC).", "r²SCAN single point with band energies, 2 runs (7 atoms, 100 k-points): 7 s (bands at 3 k-points) and 12 s (bands at 61 k-points) on 4 vCPUs (AMD EPYC).", "r²SCAN+SOC single point with band energies, 4 runs (7 atoms, 100 k-points): from 7 s (bands at 32 k-points) to 11 s (bands at 30 k-points) on 16 vCPUs (AMD EPYC), summing to 37 s.", "r²SCAN+SOC single point with band energies (7 atoms, 100 k-points, bands at 94 k-points): 2.4 min on 4 vCPUs (Intel Xeon).", "BoltzTraP2, band interpolation and Boltzmann transport, 3 runs (7 atoms, 7 bands): from 12 s (162 irreducible k-points) to 25 s (123 irreducible k-points) on 4 vCPUs (AMD EPYC), summing to 62 s.", "BoltzTraP2, band interpolation and search for valleys (7 atoms, 7 bands, 74 irreducible k-points): 6 s on 4 vCPUs (AMD EPYC).", "Together these used 26 vCPU-minutes."]}}